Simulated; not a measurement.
{"formula": "Co2Ni8Pd", "space_group": "C2/m", "property": "magnetic moments under pressure", "method": {"name": "r²SCAN, from cells of slightly less and more volume with the shape and atoms relaxed, at 0 K", "program": "dft", "known_error": "In our tests of r²SCAN on three strongly magnetic metals, the net moment's fall with pressure was within 12% of the measured one in two of them, but three times too small in YFe₂, and in 29 crystals whose d ln m/d ln V was 1 or more, another meta-GGA found no magnetic order in half, and typically differed by a factor of two in the rest."}, "notes": ["The remaining notes are on the crystal's structure and ground state.", "r²SCAN puts the magnetic metals Cr, Fe and Co too low in energy beside many of their compounds, so one that has been made can seem unstable, most of all where that element is among its competing phases.", "r²SCAN can give a metal moments that are too large, or that the real one lacks, and can choose the wrong order."], "structure": {"cell": {"a": 12.785, "b": 3.51, "c": 5.566, "beta": 104.73}, "sites": [["Co", "4i", 0.271, 0, 0.3674], ["Ni", "4i", 0.0927, 0, 0.461], ["Ni", "4i", 0.1851, 0, 0.9079], ["Ni", "4i", 0.359, 0, 0.809], ["Ni", "4i", 0.4504, 0, 0.2815], ["Pd", "2a", 0, 0, 0]], "relaxed_in": "r²SCAN", "starting_structure": "a calculated one from the Alexandria database"}, "values": {"log_moment_slope_with_log_volume": 0.56, "hydrostatic_bulk_modulus_GPa": 216}, "ground_state": {"method": "r²SCAN", "program": "dft", "energy_above_hull_meV_per_atom": 26, "magnetic_order": "ferromagnetic"}, "notes_on_the_results": {"notes": ["With 2% less and more volume (steps of 0.02 in ln V), and the shape and atoms relaxed, in the same magnetic order, the pressure changes by +4.53 and −4.10 GPa, which is a bulk modulus of 216 GPa. Each 1% of volume changes a by 0.34%, b by 0.34% and c by 0.32%, and the angles too.", "The integral of the spin density's size, which is 1.08 μB per atom, changes by −1.13% when squeezed and by +1.12% when stretched, so d ln m/d ln V is 0.56. The net moment changes by −0.084 and +0.083 μB per formula unit."]}, "run_times": {"this_property": ["r²SCAN relaxation in a fixed cell, 9 runs (11 atoms, 800 k-points, spin-polarised): from 28 s (2 steps) to 2.1 min (3 steps) on 16 vCPUs, summing to 14 min."]}}